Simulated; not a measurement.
{"formula": "Ba2ZnTcO6", "space_group": "Fm-3m", "property": "optical response and colour of a metal", "method": {"name": "r²SCAN", "program": "dft", "known_error": "In our tests on 21 metals, its reflectance near 633 nm missed the measured one by 4 percentage points in the median, but by 19 to 28 in copper, TiN and AuAl₂, and in an earlier test by 38 in VN."}, "notes": ["The spectrum is that of independent particles, without local fields or spin–orbit coupling. The free electrons' damping isn't calculated, but taken as 0.1 eV. The transitions between bands are smeared by 0.1 eV, and their lifetimes, which would smooth peaks and dips, are left out.", "A reflectance is a flat surface's at normal incidence, and the colour is that of its mirror reflection in daylight. They and ε are means over polarisations. The film is free-standing and has that mean ε, and the sunlight is AM1.5G. The sphere is far smaller than the wavelength, and a value for a range is a mean over photon energy.", "These are the figures of the magnetic order that is given, and can change much with that order. The plasma energy and colour can be far off if the moments are false.", "The lowest plasmon is taken as the first energy at which ε₁ rises through zero with an ε₂ under 2, or under 5 if that zero is sharp. The strongest peak of energy loss can lie far higher.", "The remaining notes are on the crystal's structure and ground state.", "Without a U, r²SCAN can turn an insulating oxide or halide with moments into a metal.", "r²SCAN can give a metal moments that are too large, or that the real one lacks, and can choose the wrong order."], "caution": "The crystal's structure or ground state is in some doubt; see the notes after the results.", "values": {"unscreened_plasma_energy_of_free_electrons_eV": 1.13, "lowest_plasmon_eV": 0.75, "interband_onset_eV": null, "width_of_clear_window_above_plasmon_eV": 1.02, "reflectance_percent": {"450 nm": 29, "550 nm": 22, "633 nm": 20, "650 nm": 21}, "permittivity_at_633_nm": {"ε1": 6.7, "ε2": 1.5}, "interband_ε2": {"0.5 eV": 1.2, "0.75 eV": 0.08, "1 eV": 0.0, "1.25 eV": 0.0, "1.5 eV": 0.0, "2 eV": 1.3, "3 eV": 7.5, "5 eV": 0.86}, "colour_CIELAB": {"L*": 55, "a*": 1, "b*": -11, "C*": 11}, "sunlight_absorbed_by_an_opaque_piece_percent": 77, "daylight_through_a_10_nm_film_percent": 76, "absorption_of_a_small_sphere_in_water_um2_per_um3": {"400 to 700 nm": 6.1, "700 to 1350 nm": 0.27}, "mean_interband_ε2_from_800_to_2500_nm": 0.11}, "structure": {"cell": {"a": 8.08}, "sites": [["Ba", "8c", 0.25, 0.25, 0.25], ["Zn", "4a", 0, 0, 0], ["Tc", "4b", 0.5, 0.5, 0.5], ["O", "24e", 0.2621, 0, 0]], "relaxed_in": "r²SCAN", "starting_structure": "a calculated one from the Open Quantum Materials Database"}, "ground_state": {"method": "r²SCAN", "program": "dft", "energy_above_hull_meV_per_atom": 0, "magnetic_order": "ferromagnetic"}, "notes_on_the_results": {"notes": ["With the transitions between bands, the lowest plasmon lies at 0.75 eV, where the mean ε₁ rises through zero and ε₂, with the free electrons' part, is 0.38.", "Up to 8 eV, the mean ε₂ of the transitions between bands has a local peak of 7.6 at 3.0 eV. It is already over 1 at 0.3 eV, the lowest energy that is looked at, so no onset is given. But it falls under 1 higher up. Counting only energies below 5 eV, it stays there longest from 0.52 eV, and that stretch ends at 1.77 eV. It stays under 1 from the plasmon up to 1.77 eV, which is a clear window of 1.02 eV.", "Between 0.5 and 5 eV, a small sphere of it in water absorbs with its most prominent peak at 0.62 eV, where its cross-section for each volume is 74 μm² per μm³ and ε is −3.4 + 0.87i. The sphere's plasmon needs ε₁ near −3.5 and a small ε₂.", "The remaining notes are on the crystal's structure and ground state.", "The Tc ions lie on a symmetry axis and, by a rough count from the net moment, may have their d level partly filled. Uniform strains that split it led to no clearly lower state, but no run started from a Jahn–Teller distortion that alternates from ion to ion. So r²SCAN could have missed a gap that needs such a distortion, or an order of the orbitals or charges."]}, "run_times": {"this_property": ["r²SCAN single point with independent-particle optics (10 atoms, 1,024 k-points, 100 bands, k·p interpolation between the k-points, spin-polarised): 1.9 min on 4 vCPUs (Intel Xeon)."]}}